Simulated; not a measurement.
{"formula": "Rb2Li3Br5", "space_group": "C2/m", "property": "orbital make-up of the electronic states", "method": {"name": "r²SCAN+rVV10, with Löwdin's projections of the states", "program": "our DFT code", "known_error": "In our tests on 61 crystals, our DFT code and VASP agreed within 0.05 eV on a centre and 1 point on a share nine times in ten, but another choice of orbitals often changes a share by 10 to 60% of itself, and typically moves a centre by 0.1 eV, or by 0.3 for an early metal's d and 0.7 for a metal's p."}, "notes": ["Our DFT code projects the states on free atoms' orbitals, made orthogonal by Löwdin's method, and our own script averages over energy, so counts and shares are approximate.", "A shell's centre is the mean energy of the middle 80% of its filled states, over all its element's atoms, and its marks are the means around their 10% and 90% points. Its count includes its share of the bonds, so a formally empty shell has one too.", "Energies are from the valence-band top, and states are counted down to −17 eV. A shell may have gaps between its marks, so its centre is a mean and needn't be a level. Weight in a distant band can pull a mark far out, and the centre too.", "The shares of the highest filled and the lowest empty state are means over any states that are degenerate with them. Those within 0.3 eV can differ, since a flatter band nearby can outweigh that state.", "These states are calculated without spin–orbit coupling, which would split Br 4p and Rb 4p.", "The remaining notes are on the crystal's structure and ground state.", "The gap of a halide in r²SCAN+rVV10 is typically 25 to 35% too narrow, by our tests."], "caution": "Some of these results are doubtful; see the notes after them.", "structure": {"cell": {"a": 14.83, "b": 4.259, "c": 9.922, "beta": 116.35}, "sites": [["Rb", "4i", 0.183, 0, 0.7317], ["Li", "2a", 0, 0, 0], ["Li", "4i", 0.4433, 0, 0.7006], ["Br", "2d", 0, 0.5, 0.5], ["Br", "4i", 0.146, 0, 0.3049], ["Br", "4i", 0.3974, 0, 0.0625]], "relaxed_in": "r²SCAN+rVV10", "starting_structure": "a calculated one from the Alexandria database"}, "values": {"filled_shells": {"Rb 4p": {"electrons_per_atom": 6.0, "centre_eV": -9.01, "lower_mark_eV": -9.1, "upper_mark_eV": -8.9}, "Br 4p": {"electrons_per_atom": 5.8, "centre_eV": -1.03, "lower_mark_eV": -1.9, "upper_mark_eV": -0.3}}, "shares_within_0.3_eV_of_the_valence_band_top_percent": {"Br 4p": 99, "the rest": 1}, "shares_within_0.3_eV_of_the_conduction_band_bottom_percent": {"Br 4p": 2, "the rest": 98}, "shares_of_the_highest_filled_state_percent": {"Br 4p": 99, "the rest": 1}, "shares_of_the_lowest_empty_state_percent": {"the rest": 100}}, "ground_state": {"method": "r²SCAN+rVV10", "program": "our DFT code", "energy_above_hull_meV_per_atom": 1, "magnetic_order": "none"}, "notes_on_the_results": {"notes": ["The highest energy at which Rb 4p holds most of the states is −8.90 eV, and the next band begins 6.65 eV above that.", "The rest of the states lies in shells that aren't named, such as most elements' outer s, or in no orbital, as between the atoms. At the conduction-band bottom it is so large that the named shells are a poor description. Most metals' empty p shells aren't projected on, so their neighbours' counts and shares take in part of that weight."]}, "run_times": {"this_property": ["Our DFT code, r²SCAN+rVV10 single point with density of states (10 atoms, 7×7×7 k-mesh, 14×14×14 k-mesh for the density of states): 83 s on 16 vCPUs (Intel Xeon)."]}}